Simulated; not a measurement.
{"material": "amorphous SiO₂/largely crystalline HfO₂ with an oxide layer of 75% Ba and 25% Pb", "family": "dipole layers between amorphous silica and largely crystalline hafnia", "design": {"dopant": "Pb", "codopant": "Ba", "share": 75}, "added_cations_1e14_per_cm2": {"Ba": 5.44, "Pb": 1.81}, "method": "Learned potentials made this structure. NEP89 quenched the two films, and PET-MAD relaxed them, and then, with every mass set to 25 u, melted the middle of the stack at 5000 K, held it at 3200 K for 4.5 ps, cooled it to 1400 K in 9 ps and then to 100 K, and relaxed it. r²SCAN at 500 eV (PAW, Γ point, dipole correction) then relaxed it for up to 12 steps, towards 0.12 eV/Å. Atoms tagged 0 stayed where the potentials put them, and those tagged 2 moved as one body. The undoped stacks' and crystalline oxides' values were calculated beforehand in the DFT code, with the same PAW files. A threshold shift is the vacuum step of a blank, which is the same stack with a layer of HfO₂, less this stack's.", "check_against_measurements": "This method missed its check: for six elements, differences between mean shifts were 0.32 V off, where 0.25 was allowed and predicting no change gives 0.44. That supports a large change's direction, and not its size. The other quantities are unchecked. No measured shift was compared for Ba. No measured shift was compared for Pb.", "limits": "There is no silicon channel, gate metal or fixed charge, and the layer was put at the interface by hand. The potentials have no explicit long-range electrostatics. PET-MAD's energies favour large dipoles more than r²SCAN's do, so it probably exaggerates differences between layers. The slab's free faces can set its gap. The melt's height is fixed by an assumed volume for each oxide, which the added thickness mostly repeats.", "note": "This is one small glass. Its step scatters from glass to glass by 0.6 to 1.2 V, depending on the layer, so only the mean of many is a prediction. A state's shares are as the DFT code divides it among the atoms, and another division would give other shares.", "zero_of_the_shifts": "The blank only adds HfO₂ to HfO₂, which should shift nothing, yet its vacuum step lies 0.26 ± 0.05 V from that of the stack with no layer, for an unknown cause. So the zero of these shifts is unsure by about that much, and those from the blank were mostly more negative than the measured ones.", "threshold_shift_of_all_cells_V": {"mean": -1.368, "standard_error": 0.085, "cells": 128, "mean_from_the_stack_with_no_layer": -1.103}, "r2SCAN": {"vacuum_step_hafnia_less_silica_eV": 0.927, "slab_gap_eV": 3.037, "highest_filled_state_shares": {"O": 0.87, "Si": 0.0, "Hf": 0.03, "Ba": 0.02, "Pb": 0.07}, "lowest_empty_state_shares": {"O": 0.66, "Si": 0.32, "Hf": 0.0, "Ba": 0.02, "Pb": 0.0}, "threshold_shift_V": -2.345, "largest_force_left_eV_per_angstrom": 2.502, "dopants": {"Ba": {"effective_coordination_number": 4.9, "oxygen_bond_angstrom": 2.619, "share_of_its_oxygens_on_Si": 0.74, "share_of_its_oxygens_on_Hf": 0.35}, "Pb": {"effective_coordination_number": 3.61, "oxygen_bond_angstrom": 2.334, "share_of_its_oxygens_on_Si": 0.25, "share_of_its_oxygens_on_Hf": 0.88}}, "Si_O_Si_bridges": 42, "oxygens_on_one_Si": 12, "O_O_bonds": 0}, "structure_from_the_learned_potentials": {"cell_angstrom": [10.5, 10.5, 30.0], "elements": "O O O O O O Si O O O O O Si Si O O Si O O Si O O Si Si O O O Si O Si Si O O O O O Si O O O Si O O Si Si Si O Si Si Si Si Si O O Si Si O O O O O Si O O Si O O O O O O O Hf O Hf Hf O Hf Hf Hf O Hf O O O O O O O Hf Hf O Hf Hf O O O O Hf O O O Hf O O O O Hf O O O O O Hf O O O Hf Hf Hf O Hf O O O Hf Hf O O O O O O O O O O Hf Hf O O O Hf O O O O O Ba O Ba O Pb Ba Ba O Ba O Ba Pb", "tags": "1101110100001111010000111111010101100110101000101111100111111001100000012111212122221221212121112122112121121112211121111222212211221222212111221111111111111111", "positions_angstrom": [[8.53, 0.661, 16.001], [4.414, 1.491, 13.427], [5.738, 10.232, 6.454], [6.732, 7.48, 13.13], [5.838, 4.164, 13.286], [4.142, 0.613, 10.918], [6.43, 6.566, 7.683], [2.312, 7.113, 11.929], [1.25, 0.537, 7.567], [0.655, 1.933, 5.447], [3.642, 8.702, 6.893], [6.142, 5.999, 9.204], [2.114, 5.634, 12.74], [5.216, 6.946, 10.164], [10.039, 1.405, 9.282], [0.738, 4.968, 12.31], [0.728, 7.141, 8.084], [2.125, 1.58, 9.735], [9.621, 7.134, 5.537], [8.644, 1.46, 8.422], [10.139, 5.967, 7.841], [3.02, 0.403, 5.774], [1.443, 5.95, 15.839], [9.09, 2.036, 15.397], [10.033, 0.258, 12.986], [5.635, 9.808, 12.684], [0.204, 8.678, 11.542], [9.782, 4.44, 17.054], [0.461, 9.756, 5.342], [6.645, 8.658, 12.094], [0.999, 1.764, 8.604], [0.249, 4.81, 15.821], [2.16, 6.698, 7.431], [0.973, 7.211, 9.665], [6.51, 1.387, 11.599], [4.944, 6.432, 6.968], [1.363, 0.512, 5.951], [7.653, 2.42, 9.38], [5.488, 3.586, 10.77], [7.773, 0.113, 8.196], [3.177, 0.268, 9.729], [8.379, 9.39, 6.025], [7.925, 3.555, 11.817], [7.14, 9.61, 7.082], [4.124, 10.233, 6.832], [3.674, 7.267, 7.603], [0.981, 7.424, 16.097], [10.28, 2.947, 6.432], [1.555, 8.133, 10.873], [9.556, 9.311, 12.588], [4.889, 4.523, 11.997], [6.901, 2.723, 10.8], [5.988, 8.269, 10.632], [0.056, 8.493, 7.488], [9.87, 8.713, 6.035], [5.099, 0.784, 12.196], [8.96, 3.091, 16.68], [2.374, 9.403, 10.174], [4.957, 6.045, 11.45], [8.235, 5.084, 13.99], [7.825, 2.519, 14.34], [9.252, 5.818, 6.485], [8.962, 2.128, 6.97], [8.14, 9.233, 11.71], [7.461, 3.838, 13.426], [9.746, 4.379, 5.841], [3.961, 7.389, 9.198], [6.796, 8.162, 7.746], [7.65, 5.815, 6.89], [4.055, 0.388, 8.325], [0.745, 3.134, 7.747], [3.3, 4.483, 12.384], [5.23, 6.773, 23.128], [8.762, 7.034, 21.036], [5.434, 0.093, 18.494], [8.756, 5.833, 19.378], [5.23, 2.889, 24.601], [7.052, 8.466, 20.532], [3.48, 4.185, 24.231], [1.693, 0.471, 18.951], [1.73, 2.89, 24.604], [6.982, 9.436, 24.229], [10.48, 0.407, 22.843], [6.98, 2.936, 22.647], [0.091, 2.126, 14.873], [5.233, 8.142, 24.599], [5.23, 0.082, 24.653], [5.371, 9.602, 20.539], [3.478, 2.935, 22.646], [1.865, 5.774, 19.198], [3.48, 9.436, 24.229], [8.825, 9.552, 20.857], [6.978, 4.186, 24.231], [0.005, 3.047, 20.463], [7.287, 9.696, 18.835], [1.729, 9.552, 20.625], [3.48, 0.408, 22.839], [5.328, 6.154, 17.086], [8.728, 6.772, 23.129], [10.484, 8.186, 22.643], [3.448, 7.282, 18.897], [10.397, 9.652, 18.811], [10.481, 9.433, 24.23], [1.672, 1.765, 21.03], [3.482, 5.658, 22.842], [0.033, 6.847, 19.139], [5.178, 2.176, 20.883], [1.73, 6.772, 23.127], [2.824, 2.207, 18.794], [8.793, 4.218, 20.577], [8.73, 1.711, 20.999], [8.731, 8.141, 24.6], [8.73, 0.082, 24.658], [7.057, 2.932, 20.521], [10.416, 1.706, 18.999], [3.544, 10.005, 18.968], [10.481, 2.933, 22.649], [8.835, 0.387, 19.335], [0.072, 8.388, 20.503], [3.298, 3.034, 20.49], [1.832, 0.425, 17.019], [5.232, 1.522, 23.128], [3.482, 8.185, 22.644], [1.73, 5.331, 24.654], [5.23, 5.332, 24.656], [5.271, 6.054, 19.049], [1.73, 1.522, 23.131], [8.732, 2.891, 24.604], [7.131, 7.042, 19.079], [6.551, 4.453, 19.293], [8.727, 5.332, 24.657], [6.979, 5.658, 22.842], [1.568, 4.32, 20.585], [6.984, 8.186, 22.644], [1.73, 8.14, 24.598], [6.983, 0.41, 22.841], [1.731, 0.081, 24.657], [3.536, 8.581, 20.516], [10.479, 4.186, 24.233], [3.785, 4.753, 19.537], [5.234, 7.061, 20.938], [1.837, 7.027, 20.943], [8.732, 1.523, 23.132], [10.478, 5.658, 22.843], [2.325, 5.425, 17.134], [0.033, 4.365, 18.519], [5.453, 9.284, 17.02], [7.184, 1.756, 18.893], [0.837, 2.286, 12.462], [5.121, 1.567, 17.116], [7.509, 7.037, 15.501], [9.42, 8.234, 13.773], [6.466, 3.374, 17.159], [9.073, 6.267, 11.899], [6.168, 0.301, 15.094], [2.249, 5.787, 14.382], [0.159, 9.694, 15.681], [8.612, 5.523, 17.334], [2.674, 2.589, 16.269], [3.8, 7.815, 16.623]]}, "structure_after_r2SCAN": {"cell_angstrom": [10.5, 10.5, 30.0], "elements": "O O O O O O Si O O O O O Si Si O O Si O O Si O O Si Si O O O Si O Si Si O O O O O Si O O O Si O O Si Si Si O Si Si Si Si Si O O Si Si O O O O O Si O O Si O O O O O O O Hf O Hf Hf O Hf Hf Hf O Hf O O O O O O O Hf Hf O Hf Hf O O O O Hf O O O Hf O O O O Hf O O O O O Hf O O O Hf Hf Hf O Hf O O O Hf Hf O O O O O O O O O O Hf Hf O O O Hf O O O O O Ba O Ba O Pb Ba Ba O Ba O Ba Pb", "tags": "1101110100001111010000111111010101100110101000101111100111111001100000012111212122221221212121112122112121121112211121111222212211221222212111221111111111111111", "positions_angstrom": [[9.171, 1.339, 16.318], [4.644, 1.563, 13.416], [5.738, 10.232, 6.454], [7.262, 7.563, 12.628], [6.138, 4.328, 13.239], [4.227, 0.727, 10.918], [6.43, 6.566, 7.683], [2.57, 7.331, 11.7], [1.25, 0.537, 7.567], [0.655, 1.933, 5.447], [3.642, 8.702, 6.893], [6.142, 5.999, 9.204], [2.457, 5.875, 12.533], [5.278, 7.051, 10.136], [10.05, 1.375, 9.236], [1.043, 5.254, 12.176], [0.728, 7.141, 8.084], [2.19, 1.693, 9.678], [9.621, 7.134, 5.537], [8.644, 1.46, 8.422], [10.139, 5.967, 7.841], [3.02, 0.403, 5.774], [1.892, 6.545, 15.347], [9.623, 2.582, 15.384], [10.12, 0.852, 12.153], [5.873, 9.857, 12.562], [0.358, 8.878, 11.688], [10.404, 5.144, 16.728], [0.461, 9.756, 5.342], [6.909, 8.836, 11.762], [0.999, 1.764, 8.604], [0.969, 5.184, 15.532], [2.16, 6.698, 7.431], [0.911, 7.378, 9.669], [6.648, 1.506, 11.591], [4.944, 6.432, 6.968], [1.363, 0.512, 5.951], [7.708, 2.479, 9.331], [5.694, 3.729, 10.743], [7.773, 0.113, 8.196], [3.241, 0.39, 9.737], [8.379, 9.39, 6.025], [8.145, 3.68, 11.713], [7.14, 9.61, 7.082], [4.124, 10.233, 6.832], [3.674, 7.267, 7.603], [1.009, 7.801, 14.986], [10.28, 2.947, 6.432], [1.61, 8.32, 10.842], [9.608, 9.923, 12.234], [5.145, 4.672, 11.968], [7.073, 2.83, 10.786], [6.031, 8.441, 10.413], [0.056, 8.493, 7.488], [9.87, 8.713, 6.035], [5.256, 0.833, 12.164], [9.525, 3.82, 16.435], [2.405, 9.548, 10.096], [5.15, 6.224, 11.493], [8.59, 5.387, 13.728], [8.281, 2.881, 14.322], [9.252, 5.818, 6.485], [8.962, 2.128, 6.97], [8.318, 9.532, 11.237], [7.801, 4.097, 13.314], [9.746, 4.379, 5.841], [3.961, 7.389, 9.198], [6.796, 8.162, 7.746], [7.65, 5.815, 6.89], [4.055, 0.388, 8.325], [0.745, 3.134, 7.747], [3.533, 4.573, 12.22], [5.859, 7.748, 22.639], [9.377, 7.988, 20.537], [6.062, 0.942, 18.039], [9.369, 6.729, 18.931], [5.858, 3.864, 24.113], [7.698, 9.385, 20.034], [4.108, 5.16, 23.743], [2.321, 1.374, 18.474], [2.359, 3.865, 24.115], [7.61, 10.412, 23.74], [11.109, 1.382, 22.354], [7.608, 3.911, 22.158], [0.492, 2.433, 14.616], [5.861, 9.117, 24.11], [5.858, 1.057, 24.165], [6.009, 10.547, 20.09], [4.107, 3.91, 22.158], [2.489, 6.721, 18.834], [4.109, 10.411, 23.74], [9.45, 10.517, 20.278], [7.606, 5.161, 23.743], [0.615, 3.955, 19.986], [7.875, 10.55, 18.338], [2.327, 10.499, 20.128], [4.109, 1.383, 22.351], [5.76, 7.059, 16.615], [9.357, 7.747, 22.641], [11.112, 9.161, 22.154], [4.045, 8.227, 18.46], [11.022, 10.536, 18.265], [11.109, 10.408, 23.742], [2.303, 2.697, 20.516], [4.11, 6.633, 22.354], [0.641, 7.77, 18.662], [5.794, 3.134, 20.424], [2.358, 7.747, 22.638], [3.507, 3.093, 18.246], [9.396, 5.162, 20.169], [9.354, 2.642, 20.454], [9.359, 9.116, 24.112], [9.358, 1.058, 24.17], [7.682, 3.865, 20.066], [11.068, 2.602, 18.496], [4.177, 10.944, 18.543], [11.11, 3.908, 22.161], [9.428, 1.32, 18.689], [0.661, 9.345, 20.01], [3.917, 3.94, 19.978], [2.482, 1.096, 16.542], [5.86, 2.498, 22.64], [4.11, 9.16, 22.156], [2.358, 6.306, 24.166], [5.858, 6.307, 24.167], [5.876, 6.983, 18.585], [2.359, 2.497, 22.642], [9.36, 3.866, 24.115], [7.759, 7.932, 18.552], [7.16, 5.386, 18.845], [9.355, 6.307, 24.169], [7.607, 6.633, 22.353], [2.203, 5.23, 20.158], [7.612, 9.162, 22.155], [2.358, 9.115, 24.109], [7.611, 1.385, 22.352], [2.36, 1.056, 24.168], [4.163, 9.538, 20.063], [11.108, 5.161, 23.744], [4.4, 5.68, 19.056], [5.86, 8.006, 20.441], [2.452, 7.988, 20.484], [9.361, 2.498, 22.644], [11.106, 6.633, 22.355], [2.724, 6.597, 16.751], [0.582, 5.216, 18.211], [5.991, 9.996, 16.671], [7.669, 2.645, 18.439], [1.249, 2.627, 12.281], [5.831, 2.248, 16.484], [7.88, 7.511, 15.163], [9.137, 9.507, 13.713], [6.979, 4.14, 16.739], [9.339, 6.484, 11.606], [7.061, 0.638, 14.733], [2.869, 6.127, 14.079], [0.632, 10.145, 15.662], [9.307, 6.315, 16.852], [3.493, 3.066, 15.588], [4.249, 8.7, 16.204]]}, "run_times": ["melt and quench of 2 cells with the learned potential PET-MAD, 64 runs (160 atoms): 2,989 to 5,808 s each on 4 vCPUs (AMD EPYC, Intel Xeon).", "r²SCAN relaxation, 128 runs (160 atoms): 133 to 1,210 s each on 16 vCPUs (AMD EPYC, Intel Xeon).", "HSE06 single point, 4 runs (160 atoms): 426 to 1,100 s each on 16 vCPUs (AMD EPYC, Intel Xeon)."]}